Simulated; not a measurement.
{"formula": "Li3Sr2NbN4", "space_group": "Pnnm", "property": "spin–orbit splittings at the band edges", "method": {"name": "r²SCAN with spin–orbit coupling", "program": "dft", "known_error": "In our tests on 11 semiconductors with no atom heavier than tellurium, r²SCAN's split-off energies were typically 5% under the measured ones (in Carrier and Wei, arXiv:cond-mat/0403409), while its gaps are usually too narrow, and its spin splittings have had only one test against measurement (Sakano et al., arXiv:1205.3005)."}, "notes": ["The bands, and so the gap, were made self-consistent with spin–orbit coupling, with no atom moved.", "The crystal has an inversion, which with time reversal keeps every level twofold, so no band's spins are split.", "Coordinates of k are in the reciprocal axes of the conventional cell.", "The remaining notes are on the crystal's structure and ground state.", "The gap in r²SCAN is typically 20 to 30% too narrow, by our tests."], "structure": {"cell": {"a": 8.688, "b": 8.96, "c": 6.982}, "sites": [["Li", "4g", 0.2036, 0.4208, 0], ["Li", "8h", 0.0198, 0.3658, 0.2397], ["Sr", "4e", 0, 0, 0.2602], ["Sr", "4g", 0.2403, 0.7518, 0], ["Nb", "4g", 0.2864, 0.1368, 0], ["N", "4g", 0.0743, 0.2211, 0], ["N", "4g", 0.4538, 0.2822, 0], ["N", "8h", 0.1975, 0.5189, 0.2649]], "relaxed_in": "r²SCAN", "starting_structure": "a calculated one from the Materials Project"}, "values": {"r²SCAN_gap_without_the_coupling_eV": 2.54, "r²SCAN_gap_with_the_coupling_eV": 2.54, "valence_top_at": "near k = (0.38, 0, 0)", "conduction_bottom_at": "near k = (0.38, 0, 0)", "valence_spin_splitting_meV": 0, "valence_spin_splitting_coefficient_α_eV_Å": 0, "conduction_spin_splitting_meV": 0, "conduction_spin_splitting_coefficient_α_eV_Å": 0}, "ground_state": {"method": "r²SCAN", "program": "dft", "energy_above_hull_meV_per_atom": 0, "magnetic_order": "none"}, "notes_on_the_results": {"notes": ["Without the coupling, neither edge is a threefold level that lies clear of the other bands, so no split-off energy is given."]}, "run_times": {"this_property": ["r²SCAN+SOC single point with band energies (40 atoms, 16 k-points, with a search for the band edges over many further k-points): 62 s on 16 vCPUs (AMD EPYC)."]}}